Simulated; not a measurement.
{"film": "amorphous SiO₂ of low density", "guest": "Ag", "method": "Plane-wave PAW DFT in our DFT code, at Γ, in fixed periodic cells with one added atom of the guest. Many starts were proposed by a learned potential, and r²SCAN found every structure here, with a cutoff of 330 eV, coarse grids and a held total spin. Energies are single points at those structures, with a free spin and the program's search for lower electronic states, in r²SCAN, r²SCAN+rVV10 and PBEsol at 570 eV, and in HSE06 and DD-PBE0 at 510 eV. (The cutoffs are smooth, and the program's warnings quote their upper ends, 10% higher.) Another method may prefer another site, spin or path than r²SCAN's. DD-PBE0 is PBE0 with 1/ε∞ of exact exchange, here 0.51. A full shell with a wide gap was tested for a magnetic state only in r²SCAN. There is no spin–orbit coupling, and no thermal or zero-point term. A cell's highest filled and lowest empty Kohn–Sham levels are given where they lie at the guest, shifted for its images, which can put them outside the gap.", "cells": "The film is modelled by 5 periodic cells, with no surface, which were chosen from 12 for a low energy and a wide gap. Each was built from chosen groups, with no dangling bond, by Wooten, Winer and Weaire's bond switching on our own rough springs, at a chosen 1.8 g/cm³, so its chemistry is assumed, and a deposited film has more defects. The learned potential PET-MAD-S 1.6 then relaxed each, with or without a brief anneal, and kept whichever of 60 or more local disturbances lowered it, and r²SCAN+rVV10 relaxed it to zero stress. This record uses 2 of them.", "check_against_measurements": "We found no measured energy of solution or charge level to check these against. Ten ions' bonds in silica, two silicate glasses and As₂Se₃ were a mean of 3.7% from those in X-ray absorption, and mostly too long, which missed our mark of 3%. The measured ions have compensating charges nearby, which these lack, and six are in a glass of another composition.", "known_errors": "Cells scatter by a median 0.14 eV, and in 10 trials another seed's first search moved the stablest energy by a mean of 0.15 eV (each about 6% of a typical one), and at worst by 0.65 eV. In cells four times as large, 9 energies at charge +1 moved by a mean of 0.02 eV (about 1%), 16 at +2 by 0.10 eV (2%), and 10 at higher charges by 0.25 eV (5%), and at worst by 0.53 eV. About a tenth of charged sites have a potential that is centred away from the guest, and can be further off. VASP's r²SCAN, at the same structures, differed from 21 energies of solution by a mean of 0.04 eV (1.5%). A search twice as hard found a site over 0.1 eV lower for 16 of 81 charges, and ended that much higher for 3. Real films have rarer and deeper sites, and other defects, than a few small cells do, and their density may differ.", "film_alone": {"atoms_in_a_cell": {"Si": 36, "O": 72}, "density_g_per_cm3": 1.97, "r²SCAN_permittivity_at_Γ_as_a_median_of_three_cells": {"static": 3.31, "optical": 1.98}, "gap_at_Γ_eV": {"r²SCAN": 6.48, "r²SCAN+rVV10": 6.36, "PBEsol": 5.73, "HSE06": 7.53, "DD-PBE0": 10.99}}, "definitions": "An energy of solution is that of moving one atom from its own crystal (fcc Ag, relaxed in each semilocal method on a dense mesh), or from the vacuum, to the lowest site found in a cell. Any electrons go to or from the middle of that method's gap. A real contact sets another Fermi level, and each eV higher adds the charge × 1 eV, so a negative energy needn't mean that the metal dissolves. A charge is the whole cell's, and needn't be the guest's oxidation state. Its images are corrected by Kumagai and Oba's scheme. Charges from −1 to +2 were tried. A learned potential relaxed over 100 starts in a cell, in its voids and its bonds, and at each charge r²SCAN relaxed the lowest few and some others. In cell 1 r²SCAN also started from low sites found there for Cu. The guest replaces no atom, so a slow reaction with the film could end lower. A charge has values only if r²SCAN leaves no loose electron, hole or spin in the film in at least half of the cells, though the film's own bonds may take up or give a pair of electrons. A level under 0 or over the gap lies in a band. Two of the film's atoms count as bonded up to 0.33 Å over their covalent radii's sum, unless both are Si, Ge, B or P and they share two or more N, O or C neighbours. A bond is listed as broken or made only if their distance also changes by over 0.5 Å, and a metal's contacts with metals, Si or Ge aren't listed.", "stablest_charge_at_mid-gap": {"r²SCAN": "+1", "r²SCAN+rVV10": "+1", "PBEsol": "+1", "HSE06": "+1", "DD-PBE0": "+1"}, "its_mean_energy_of_solution_eV": {"from_its_crystal": {"r²SCAN": 1.82, "r²SCAN+rVV10": 1.76, "PBEsol": 2.11}, "from_the_free_atom": {"r²SCAN": -1.06, "r²SCAN+rVV10": -1.41, "PBEsol": -0.97, "HSE06": -0.93, "DD-PBE0": -1.58}}, "references'_moments_μB": {"the_free_atom": 1.0}, "mean_charge_levels_over_the_valence_edge_eV": {"r²SCAN": {"+2/+1": -0.91, "+1/0": 4.06, "0/−1": 5.17}, "r²SCAN+rVV10": {"+2/+1": -0.9, "+1/0": 4.11, "0/−1": 5.13}, "PBEsol": {"+2/+1": -0.87, "+1/0": 3.71, "0/−1": 4.33}, "HSE06": {"+2/+1": -0.89, "+1/0": 4.74, "0/−1": 6.33}, "DD-PBE0": {"+2/+1": 0.67, "+1/0": 7.17, "0/−1": 8.91}}, "methods_agree_on": {"the_stablest_charge": true, "the_sign_from_its_crystal": true, "the_sign_from_the_free_atom": true}, "by_charge": {"−1": {"mean_from_its_crystal_eV": {"r²SCAN": 4.57, "r²SCAN+rVV10": 4.63, "PBEsol": 4.43}, "mean_from_the_free_atom_eV": {"r²SCAN": 1.7, "r²SCAN+rVV10": 1.46, "PBEsol": 1.34, "HSE06": 2.61, "DD-PBE0": 3.51}, "r²SCAN_lowest_sites": {"cell 1": {"from_its_crystal_eV": 4.52, "charge_correction_in_that_eV": 0.49, "film's_bonds_changed": {"broken": {"Si–O": 1}}, "neighbours_Å": "O 2.04, Si 2.26", "guest's_Bader_charge_e": -0.05, "cell's_moment_μB": 0, "highest_filled_level": {"over_the_film's_valence_edge_eV": 4.02, "share_on_the_guest": 0.47}, "atoms_within_3.6_Å_of_the_guest_xyz": "O -1.01 -1.74 0.34; Si 1.21 1.86 -0.41; Si -0.49 -2.79 -0.69; O 0.39 0.98 2.75; O 0.79 -2.47 -1.70; O -2.22 0.59 2.21; O -2.37 1.94 -0.96; O 0.24 3.01 -1.14; O 1.66 2.61 1.00; O 0.52 -0.30 -3.29; O 2.65 1.72 -1.23; Si -1.20 2.74 -1.79; Si -1.03 0.42 3.31; Si 1.47 -1.53 -2.82; O -2.01 -0.71 -2.84"}, "cell 2": {"from_its_crystal_eV": 4.62, "charge_correction_in_that_eV": 0.45, "film's_bonds_changed": "none", "neighbours_Å": "O 2.33, Si 2.38", "guest's_Bader_charge_e": -0.15, "cell's_moment_μB": 0, "highest_filled_level": {"over_the_film's_valence_edge_eV": 5.09, "share_on_the_guest": 0.46}, "atoms_within_3.6_Å_of_the_guest_xyz": "O 0.90 2.00 -0.79; Si -0.23 -2.14 1.00; O 0.91 -1.48 2.18; O -0.46 -2.93 -0.60; O 0.85 0.51 -2.92; O -0.96 -1.46 -2.81; O -1.70 -2.15 1.86; Si 1.08 2.02 -2.41; Si 1.51 3.01 0.33; O -0.77 1.84 2.84; O 2.62 2.19 1.13"}}}, "0": {"mean_from_its_crystal_eV": {"r²SCAN": 2.64, "r²SCAN+rVV10": 2.69, "PBEsol": 2.96}, "mean_from_the_free_atom_eV": {"r²SCAN": -0.23, "r²SCAN+rVV10": -0.48, "PBEsol": -0.13, "HSE06": 0.04, "DD-PBE0": 0.09}, "r²SCAN_lowest_sites": {"cell 1": {"from_its_crystal_eV": 2.62, "film's_bonds_changed": "none", "neighbours_Å": "none (the nearest is O at 3.13)", "guest's_Bader_charge_e": 0.09, "cell's_moment_μB": 1.0, "guest's_Hirshfeld_moment_μB": 0.74, "highest_filled_level": {"over_the_film's_valence_edge_eV": 3.82, "share_on_the_guest": 0.75}, "lowest_empty_level": {"over_the_film's_valence_edge_eV": 4.91, "share_on_the_guest": 0.68}, "atoms_within_3.6_Å_of_the_guest_xyz": "O 3.12 0.10 -0.03; O -1.94 -0.91 2.60; O 1.66 -2.65 1.61"}, "cell 2": {"from_its_crystal_eV": 2.66, "film's_bonds_changed": "none", "neighbours_Å": "none (the nearest is O at 3.19)", "guest's_Bader_charge_e": 0.09, "cell's_moment_μB": 1.0, "guest's_Hirshfeld_moment_μB": 0.76, "highest_filled_level": {"over_the_film's_valence_edge_eV": 3.79, "share_on_the_guest": 0.76}, "lowest_empty_level": {"over_the_film's_valence_edge_eV": 4.91, "share_on_the_guest": 0.69}, "atoms_within_3.6_Å_of_the_guest_xyz": "O 2.89 1.23 -0.54; O 1.10 -2.00 -2.58; O 1.20 1.26 3.01; O -0.23 3.04 1.68; O 1.60 -3.10 -0.26; O 0.20 -2.83 2.09"}}}, "+1": {"mean_from_its_crystal_eV": {"r²SCAN": 1.82, "r²SCAN+rVV10": 1.76, "PBEsol": 2.11}, "mean_from_the_free_atom_eV": {"r²SCAN": -1.06, "r²SCAN+rVV10": -1.41, "PBEsol": -0.97, "HSE06": -0.93, "DD-PBE0": -1.58}, "r²SCAN_lowest_sites": {"cell 1": {"from_its_crystal_eV": 1.87, "charge_correction_in_that_eV": 0.4, "film's_bonds_changed": "none", "neighbours_Å": "O 2.32, O 2.36, O 2.40", "guest's_Bader_charge_e": 0.74, "cell's_moment_μB": 0, "highest_filled_level": {"over_the_film's_valence_edge_eV": -0.48, "share_on_the_guest": 0.68}, "lowest_empty_level": {"over_the_film's_valence_edge_eV": 4.55, "share_on_the_guest": 0.38}, "atoms_within_3.6_Å_of_the_guest_xyz": "O -1.12 1.83 0.90; O 1.80 0.62 -1.41; O 0.98 -1.80 1.26; O -0.52 0.44 -2.63; O -2.67 -0.20 0.56; O -1.44 -2.44 0.49; Si 0.04 -3.05 0.71; Si 1.07 0.68 -2.88; Si -2.70 1.35 1.01; Si -2.46 -1.57 1.40; O 3.20 -0.64 0.44; Si 3.31 0.47 -0.74; Si 2.60 -1.63 1.58; Si -0.44 3.10 1.71; O 1.12 2.77 1.95; O -1.76 -1.27 2.85"}, "cell 2": {"from_its_crystal_eV": 1.76, "charge_correction_in_that_eV": 0.4, "film's_bonds_changed": "none", "neighbours_Å": "O 2.33, O 2.37, O 2.46", "guest's_Bader_charge_e": 0.75, "cell's_moment_μB": 0, "highest_filled_level": {"over_the_film's_valence_edge_eV": -0.69, "share_on_the_guest": 0.66}, "lowest_empty_level": {"over_the_film's_valence_edge_eV": 4.34, "share_on_the_guest": 0.42}, "atoms_within_3.6_Å_of_the_guest_xyz": "O -0.37 2.21 -0.65; O 2.19 -0.87 -0.29; O -0.65 -1.25 2.01; O -1.68 -2.11 -0.36; O -0.36 0.81 -2.75; O 1.25 2.44 1.29; Si -1.72 -2.26 1.28; Si -0.19 2.35 -2.29; Si 0.21 3.30 0.44; Si 3.37 0.28 -0.55; Si 2.55 -2.22 0.61; O 1.27 -3.18 0.60"}}}, "+2": {"mean_from_its_crystal_eV": {"r²SCAN": 5.97, "r²SCAN+rVV10": 5.84, "PBEsol": 5.85}, "mean_from_the_free_atom_eV": {"r²SCAN": 3.1, "r²SCAN+rVV10": 2.67, "PBEsol": 2.76, "HSE06": 3.72, "DD-PBE0": 3.25}, "r²SCAN_lowest_sites": {"cell 1": {"from_its_crystal_eV": 6.03, "charge_correction_in_that_eV": 1.45, "film's_bonds_changed": "none", "neighbours_Å": "O 2.26, O 2.29, O 2.30, O 2.30", "guest's_Bader_charge_e": 1.0, "cell's_moment_μB": 1.0, "guest's_Hirshfeld_moment_μB": 0.33, "lowest_empty_level": {"over_the_film's_valence_edge_eV": -1.63, "share_on_the_guest": 0.37}, "atoms_within_3.6_Å_of_the_guest_xyz": "O -1.68 1.04 1.10; O -0.93 -0.67 -1.98; O 1.67 0.92 1.28; O 2.05 -0.99 -0.36; Si 2.86 0.28 0.34; O -2.02 1.55 -1.73; Si -2.44 0.02 -1.92; O -3.08 -0.49 -0.51; O 0.59 -2.72 -1.51; Si -3.22 0.44 0.81; Si -1.49 2.68 1.41; Si -0.45 -2.11 -2.60; O 0.03 2.87 1.88; Si 2.16 -2.40 -1.28; Si 1.39 2.18 2.35; O 0.22 3.05 -1.69; O 3.13 1.31 -0.86"}, "cell 2": {"from_its_crystal_eV": 5.9, "charge_correction_in_that_eV": 1.43, "film's_bonds_changed": "none", "neighbours_Å": "O 2.18, O 2.22, O 2.51, O 2.66", "guest's_Bader_charge_e": 0.97, "cell's_moment_μB": 1.0, "guest's_Hirshfeld_moment_μB": 0.29, "lowest_empty_level": {"over_the_film's_valence_edge_eV": -1.71, "share_on_the_guest": 0.41}, "atoms_within_3.6_Å_of_the_guest_xyz": "O 1.55 1.44 -0.53; O -1.95 -1.01 0.31; O 0.74 -2.10 1.17; O -1.36 1.48 -1.74; O 1.02 0.07 2.57; O -2.26 1.55 0.64; O -0.62 -2.95 -0.85; Si -3.12 0.18 0.39; Si -1.79 2.54 -0.56; O 2.72 -0.44 -1.62; Si 0.93 -1.55 2.72; Si 1.05 2.96 -0.99; Si -2.11 -2.48 -0.49; Si 3.10 0.87 -0.80; O -0.39 3.29 -0.29; Si 0.71 -3.28 0.01"}}}}, "doubts": ["Some of these results are doubtful; see the notes after them."], "notes_on_the_results": {"doubts": ["At charge +2 in cell 1, the program questions the state or energy in HSE06 (gap_may_close).", "At charge +2 in cell 2, in r²SCAN, r²SCAN+rVV10 and PBEsol, a hole lies in the film, or in a new bond between its anions.", "At charge +2 in cell 2, the program questions the state or energy in HSE06 (gap_may_close)."]}, "run_times": ["the guest's starting places, by geometry alone, 2 runs: 8 s each on 4 vCPUs (AMD EPYC 9755).", "relaxations with a learned potential, and not DFT, 16 runs (109 atoms): 3 to 24 s each on one shared H100.", "relaxations at each charge, in r²SCAN at the searches' cutoff, in our DFT code, 2 runs (109 atoms): 71 to 110 s each on one H100.", "relaxations at each charge, in r²SCAN at the searches' cutoff, in our DFT code, 4 runs (109 atoms): 52 to 293 s each on 4 vCPUs (AMD EPYC 9755).", "relaxations of the film with the guest taken out, in r²SCAN at the searches' cutoff, in our DFT code, 3 runs (108 atoms): 135 to 174 s each on 4 vCPUs (AMD EPYC 9755).", "single points in r²SCAN, then r²SCAN+rVV10, then PBEsol, with the search for lower states, in our DFT code, 10 runs (108 to 109 atoms): 68 to 349 s each on 8 vCPUs (AMD EPYC, AMD EPYC 9755, Intel Xeon).", "single points in HSE06, then DD-PBE0, with the search for lower states, in our DFT code, 2 runs (108 atoms): 13 to 14 s each on one H200.", "single points in HSE06, then DD-PBE0, with the search for lower states, in our DFT code, 8 runs (109 atoms): 15 to 36 s each on one H100.", "the free atom in r²SCAN, in our DFT code (1 atoms): 19 s on 8 vCPUs (AMD EPYC).", "the free atom in r²SCAN+rVV10, in our DFT code (1 atoms): 20 s on 8 vCPUs (AMD EPYC).", "the free atom in PBEsol, in our DFT code (1 atoms): 10 s on 8 vCPUs (AMD EPYC).", "the free atom in HSE06, in our DFT code (1 atoms): 25 s on 8 vCPUs (AMD EPYC).", "the free atom in DD-PBE0, in our DFT code (1 atoms): 87 s on 8 vCPUs (Intel Xeon 6975P-C).", "the guest's own crystal, relaxed in r²SCAN, in our DFT code (1 atoms): 9 s on 8 vCPUs (AMD EPYC).", "the guest's own crystal, relaxed in r²SCAN+rVV10, in our DFT code (1 atoms): 10 s on 8 vCPUs (AMD EPYC).", "the guest's own crystal, relaxed in PBEsol, in our DFT code (1 atoms): 7 s on 8 vCPUs (AMD EPYC)."]}